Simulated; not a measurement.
{"formula": "PtAl", "space_group": "P2_13", "property": "phonon spectrum", "method": {"name": "harmonic phonons by finite displacements in r²SCAN", "program": "The DFT code for the forces and phonopy 4.13 for the interpolation, with our own scripts for the force constants and sums", "known_error": "In our tests on crystals that r²SCAN makes metals without moments, the entropy at 298 K was typically 2% from the measured one and at worst 13% too low (13 crystals), the highest optical frequency at Γ, without any longitudinal shift, typically 4% and at worst 14% (14), and the zone's boundary wasn't tested."}, "notes": ["The force constants are from frozen waves at 4 distinct wavevectors, on a superlattice that is at least 9 Å across.", "The electrons are smeared by 0.15 eV, which weakens any anomaly that comes from the Fermi surface.", "On a superlattice under 10 Å across the displacements may be off by 5% or more, since it has few of the long waves on which they rest.", "The sums over the modes are given whether or not the crystal survives to each temperature, and leave out anharmonicity, thermal expansion and the electrons' part.", "The k-points can move a metal's low modes far: in our tests a denser mesh raised one by half in one metal, and made a large imaginary one real in another.", "An instability that the Fermi surface causes between the calculated wavevectors could be missed, as could a weak one to a uniform strain.", "The Debye temperature is that of a Debye spectrum with the same mean frequency, and can lie far from the usual one, which rests on the sound waves.", "The dispersion's lines are in the reciprocal axes of the conventional cell, and run from Γ up to the wave that doubles the primitive cell. A point with * is interpolated, which is least sure for the lowest branches, and can make a real mode imaginary. On a superlattice under 10 Å across, a low mode with * can be off by half or more, as one was in our test of HfVGe.", "The values leave out spin–orbit coupling."], "caution": "The crystal's structure or ground state is in some doubt; see the notes after the results.", "values": {"has_imaginary_modes": false, "highest_frequency_cm-1": 375, "optical_frequencies_at_gamma_cm-1": [98, 108, 108, 108, 109, 109, 123, 123, 123, 254, 254, 254, 264, 264, 301, 301, 301, 302, 340, 340, 340], "frequencies_at_zone_boundary_cm-1": {"X": [71, 71, 77, 77, 97, 97, 107, 107, 117, 117, 129, 129, 257, 257, 259, 259, 289, 289, 314, 314, 318, 318, 358, 358], "M": [79, 79, 91, 91, 97, 97, 101, 101, 121, 121, 132, 132, 244, 244, 258, 258, 293, 293, 316, 316, 326, 326, 369, 369], "R": [87, 87, 87, 87, 92, 92, 92, 92, 132, 132, 132, 132, 248, 248, 248, 248, 294, 294, 294, 294, 368, 368, 368, 368]}, "dispersion_cm-1": {"(ζ, 0, 0)": {"ζ = 0": [0, 0, 0, 98, 108, 108, 108, 109, 109, 123, 123, 123, 254, 254, 254, 264, 264, 301, 301, 301, 302, 340, 340, 340], "ζ = 1/8*": [19, 22, 39, 97, 101, 103, 108, 113, 113, 121, 121, 127, 253, 255, 255, 263, 267, 297, 302, 304, 306, 331, 340, 349], "ζ = 1/4*": [38, 42, 71, 95, 96, 97, 105, 112, 116, 120, 122, 129, 253, 256, 257, 262, 276, 294, 305, 310, 312, 324, 343, 358], "ζ = 3/8*": [56, 61, 83, 89, 94, 96, 103, 110, 114, 122, 125, 130, 254, 257, 258, 260, 285, 291, 309, 315, 316, 319, 350, 361], "ζ = 1/2": [71, 71, 77, 77, 97, 97, 107, 107, 117, 117, 129, 129, 257, 257, 259, 259, 289, 289, 314, 314, 318, 318, 358, 358]}, "(ζ, ζ, 0)": {"ζ = 0": [0, 0, 0, 98, 108, 108, 108, 109, 109, 123, 123, 123, 254, 254, 254, 264, 264, 301, 301, 301, 302, 340, 340, 340], "ζ = 1/8*": [27, 30, 55, 97, 97, 103, 108, 109, 117, 118, 123, 128, 250, 255, 259, 267, 267, 296, 303, 306, 309, 329, 341, 353], "ζ = 1/4*": [52, 56, 89, 91, 96, 99, 104, 106, 116, 121, 126, 131, 246, 255, 258, 267, 279, 294, 307, 314, 319, 325, 346, 364], "ζ = 3/8*": [71, 77, 84, 92, 95, 99, 101, 110, 117, 121, 128, 132, 244, 249, 258, 262, 288, 294, 313, 319, 322, 326, 361, 369], "ζ = 1/2": [79, 79, 91, 91, 97, 97, 101, 101, 121, 121, 132, 132, 244, 244, 258, 258, 293, 293, 316, 316, 326, 326, 369, 369]}, "(ζ, ζ, ζ)": {"ζ = 0": [0, 0, 0, 98, 108, 108, 108, 109, 109, 123, 123, 123, 254, 254, 254, 264, 264, 301, 301, 301, 302, 340, 340, 340], "ζ = 1/8*": [33, 35, 66, 95, 97, 104, 105, 109, 117, 119, 123, 129, 249, 253, 266, 266, 267, 295, 304, 308, 310, 328, 341, 357], "ζ = 1/4*": [62, 62, 87, 94, 98, 99, 100, 111, 116, 120, 124, 137, 244, 251, 259, 262, 282, 293, 312, 314, 324, 332, 349, 370], "ζ = 3/8*": [79, 81, 84, 92, 92, 93, 96, 103, 123, 126, 133, 138, 244, 249, 249, 254, 288, 291, 305, 306, 347, 350, 369, 375], "ζ = 1/2": [87, 87, 87, 87, 92, 92, 92, 92, 132, 132, 132, 132, 248, 248, 248, 248, 294, 294, 294, 294, 368, 368, 368, 368]}}, "density_of_states": {"bin_width_cm-1": 20, "percent_of_modes": [0, 1, 2, 6, 17, 12, 13, 0, 0, 0, 0, 0, 13, 4, 8, 10, 6, 4, 5]}, "mean_frequency_cm-1": 200, "mean_frequency_by_element_cm-1": {"Pt": 108, "Al": 292}, "debye_temperature_of_the_mean_frequency_K": 384, "widest_gap_cm-1": 105, "branch_groups": [{"branches": 12, "range_cm-1": [0, 139], "kinetic_energy_percent": {"Pt": 96}}, {"branches": 12, "range_cm-1": [244, 375], "kinetic_energy_percent": {"Al": 96}}], "zero_point_energy_meV_per_atom": 37.2, "vibrational_free_energy_meV_per_atom": {"50 K": 37, "100 K": 33, "200 K": 16, "298 K": -11, "600 K": -137, "1000 K": -363}, "vibrational_entropy_J_per_K_mol_atoms": {"50 K": 3.3, "100 K": 10.3, "200 K": 22.4, "298 K": 31.0, "600 K": 47.6, "1000 K": 60.1}, "isochoric_heat_capacity_J_per_K_mol_atoms": {"50 K": 6.8, "100 K": 13.8, "200 K": 20.5, "298 K": 22.7, "600 K": 24.3, "1000 K": 24.7}, "isochoric_specific_heat_at_298_K_J_per_g_K": 0.205, "mean_on_site_force_constant_N_per_m": {"Pt": 155, "Al": 140}, "rms_displacement_along_one_axis_at_298_K_Å": {"Pt": 0.068, "Al": 0.073}, "rms_displacement_along_one_axis_at_0_K_Å": {"Pt": 0.03, "Al": 0.048}}, "structure": {"cell": {"a": 4.879}, "sites": [["Pt", "4a", 0.0951, 0.0951, 0.0951], ["Al", "4a", 0.4059, 0.4059, 0.4059]], "relaxed_in": "r²SCAN", "starting_structure": "a calculated one from the Materials Project"}, "ground_state": {"method": "r²SCAN", "program": "dft", "energy_above_hull_meV_per_atom": 0, "magnetic_order": "none"}, "notes_on_the_results": {"notes": ["The zone's boundary is listed only where a wave doubles the cell. The softest mode there has 92% of its kinetic energy on Pt, and moves the atoms mostly across the wavevector. Pt moves furthest.", "The remaining notes are on the crystal's structure and ground state.", "Learned potentials relaxed some other structures of this formula and put them higher, and DFT didn't calculate them, so one may still be lower.", "Spin–orbit coupling takes the ground state's density of states at the Fermi level from 0.14 to 0.17 per eV per atom."]}, "run_times": {"this_property": ["r²SCAN single point (8 atoms, 864 k-points): 15 s on 4 vCPUs (Intel Xeon).", "r²SCAN single point, 20 runs: from 14 s (8 atoms, 864 k-points) to 58 s (16 atoms, 432 k-points) on 16 vCPUs, summing to 11 min.", "phonopy, phonon spectrum and thermal properties from given force constants (8 atoms): 1 s on 4 vCPUs (AMD EPYC).", "phonopy, phonon density of states from given force constants (8 atoms): 2 s on 4 vCPUs (AMD EPYC).", "phonopy, phonon dispersion from given force constants (8 atoms): 1 s on 4 vCPUs (AMD EPYC).", "Together these used 3.1 vCPU-hours."]}}